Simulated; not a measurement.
{"formula": "La4SiBiN", "space_group": "Cmcm", "property": "magnetic ground state among collinear orders", "method": {"name": "r²SCAN+rVV10", "program": "dft", "known_error": "On metals with no moment on V to Ni or in an f shell in our tests, it told rightly whether a magnet has a net moment or is an antiferromagnet in 4 of 7, gave moments to 7 of 18 that have no magnetic order, and made weak magnets' moments several times too large. Its competing phases and elements may have used any of our builds. Put on one zero, their energies agreed within 0.13 meV per atom in nine of ten, but about one magnetic run in fifty ended in another state."}, "notes": ["The moments are spins alone, and a site's is that within a sphere whose radius is about 0.4 of its atom's shortest bond.", "A label such as La1 counts that element's sites, in the structure's order.", "The values with spin–orbit coupling rest on a further run, with no atom moved and the spins started along c. All the others leave it out.", "The polarisation is averaged over about 0.1 eV.", "r²SCAN+rVV10 can give a metal moments that are too large, or that the real one lacks, and can choose the wrong order."], "caution": "Some of these results are doubtful; see the notes after them.", "values": {"magnetic_order": "ferromagnetic", "kind_of_order_is_decided_in_this_method": true, "net_moment_μB_per_formula_unit": 1.26, "magnetisation_T": 0.072, "site_moments_μB": {"La1": 0.21, "La2": 0.03, "La3": 0.06, "Si": -0.03}, "spin_polarisation_at_fermi_level_percent": 41, "with_spin_orbit": {"sizes_of_spin_moments_μB": {"La": {"from": 0.04, "to": 0.23}}, "net_spin_moment_μB_per_formula_unit": 1.36}, "without_it_on_the_same_k_points": {"sizes_of_spin_moments_μB": {"La": {"from": 0.04, "to": 0.23}}, "net_spin_moment_μB_per_formula_unit": 1.36}, "list_of_orders": [{"order": "parallel spins", "energy_meV_per_magnetic_atom": 0}, {"order": "spins opposed in half of the La1–La1 pairs at 6.81 Å and half at 8.07 Å", "energy_meV_per_magnetic_atom": 31}, {"order": "spins opposed in none of the La1–La1 pairs at 6.81 Å and all at 8.07 Å", "energy_meV_per_magnetic_atom": 42}, {"order": "no moments", "energy_meV_per_magnetic_atom": 64}]}, "structure": {"cell": {"a": 6.81, "b": 17.468, "c": 6.803}, "sites": [["La", "4c", 0, 0.0646, 0.25], ["La", "4c", 0, 0.4158, 0.25], ["La", "8d", 0.25, 0.25, 0], ["Si", "4c", 0, 0.8852, 0.25], ["Bi", "4c", 0, 0.6081, 0.25], ["N", "4c", 0, 0.2794, 0.25]], "relaxed_in": "r²SCAN+rVV10", "starting_structure": "a calculated one from the Alexandria database"}, "ground_state": {"method": "r²SCAN+rVV10", "program": "dft", "energy_above_hull_meV_per_atom": 88}, "notes_on_the_results": {"notes": ["By their coarse meshes of k-points, the list's energies can be several meV off.", "This is the lowest state found from ten collinear starts. The list's distances and energies, per magnetic atom, are from rougher runs with fewer k-points, on the structure relaxed from parallel spins. With the two compared states relaxed and with the full k-points, the best other state lies 24 meV per magnetic atom higher. Most of the moment lies outside the spheres of the atoms that count as magnetic, so these energies aren't couplings between those atoms' spins. The atoms that count as magnetic here are 1/4 of the La."]}}